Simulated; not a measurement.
{"fragment": "CH3CHOH", "formula": "C2H5O", "face": "Co(0001)", "about": "Part of a network of reactions for the thermal atomic layer deposition of Co on itself. The slab was cut from the crystal at rev-vdW-DF2's lattice (a = 2.478, c = 4.003 Å), and is 6.0 Å thick, with its lowest 50% of atoms held. It's a magnet in rev-vdW-DF2, with up to 1.7 μB on an atom, and the learned potentials that proposed its structures take no spin. In rev-vdW-DF2's tests of this slab with Cl, CO and an adatom, a finer k-mesh than the energies' moved an energy of adsorption by up to 0.02 eV (1.2%), a wider cell (where the site was the same) by 0.01 eV (0.7%), and more held layers by 0.02 eV (0.9%), where the percentages are of those energies' mean size. r²SCAN+rVV10 makes the clean slab a stronger magnet than rev-vdW-DF2 does (1.80 μB an atom against 1.67), and can stand apart on it: counted from CH₄ and H₂, it puts a C atom 0.67 eV higher, against at most 0.13 on the pure metals without spin.", "method": "Plane-wave PAW DFT. rev-vdW-DF2 made the structures and vibrations, from starts that learned potentials proposed, and r²SCAN+rVV10, optB88-vdW and RPBE are single points on those structures. optB88-vdW is close kin to rev-vdW-DF2, so their agreement shows little, and RPBE has no dispersion, so it binds large fragments too weakly. A star marks what is adsorbed. Each fragment is alone in its cell on a clean face, where a film that grows is crowded and rough. Energies are electronic, with no zero-point energy unless they say so. The slab is Co64, with its lowest 32 atoms held, in a cell of 0.85 nm² by 22.5 Å, with a dipole correction. Its k-mesh is 2×2 shifted for structures and 3×3 shifted for energies, which are extrapolated from a Gaussian smearing of 0.2 eV. Each energy had a search for lower electronic states. rev-vdW-DF2's also tested for a magnet, and the other methods have spin only where it found one. Free molecules and solids were relaxed in rev-vdW-DF2 too, in cells and meshes of their own, and each method has one cutoff for them and the slab. Atoms count as bonded within 1.22 times the sum of their covalent radii plus 0.1 Å, and hollows of different stacking aren't told apart. Wavenumbers are with the slab held still, so by the reduced mass the stretch of a bond to one of its atoms is too low, by up to about half where that atom is much the lighter.", "search": "The learned potential PET-MAD relaxed 112 starts, which were made by docking it at random sites. It then tried 64 changes to the lowest. Another learned potential relaxed 144 more starts. DFT relaxed 5 of the proposed structures.", "known_errors": ["Against 9 binding energies of H, O and small molecules on Ru, Rh and Ir, derived from measurements, the mean absolute error was 0.33 eV (29% of the mean size) in rev-vdW-DF2, 0.49 (43%) in r²SCAN+rVV10, 0.33 (29%) in optB88-vdW and 0.29 (25%) in RPBE. In rev-vdW-DF2, all of them were too strong. RPBE's error is mostly that of NH₃ and two alkanes, which it binds too weakly or not at all. In rev-vdW-DF2, 7 differences between them of over 0.2 eV (0.61 on average) were 25% off, and 100% had the right sign. So rev-vdW-DF2 missed our pass mark (0.2 eV and 25%, with differences under 50% off and 85% right in sign). Trends between faces are barely tested. No measured case had a halogen, a precursor or a large ligand, or was on Mo or a compound.", "A random 75 early fragments were searched again, about three times as hard and from another seed. In rev-vdW-DF2 that found a state over 0.1 eV lower (3% of a mean formation energy) in 6 of them, by at most 0.8 eV. The larger ones among them had had about 50 to 65 starts on PET-MAD, where later ones have 112."], "formation_energy_eV": {"reaction": "2 CH4(g) + H2O(g) → CH3CHOH* + 2.5 H2(g)", "rev-vdW-DF2": 1.67, "r²SCAN+rVV10": 1.75, "optB88-vdW": 1.67, "RPBE": 2.91, "range": "1.24 eV, 62% of their mean size (0.08 eV without RPBE)", "signs": "agree"}, "in_rev-vdW-DF2": {"bonded": "C to 2 Co; H to 1 Co; O to 1 Co", "bonds_to_the_slab_Å": {"C5–Co(s)": [2.03, 2.23], "H6–Co(s)": [1.84], "O7–Co(s)": [2.11]}, "own_bonds_Å": {"C1–H2": 1.1, "C1–H3": 1.1, "C1–H4": 1.1, "C1–C5": 1.52, "C5–H6": 1.15, "C5–O7": 1.48, "O7–H8": 0.98}, "bader_charge_e": -0.28, "bader_charges_e": {"C1": 0.02, "H2": 0.01, "H3": 0.01, "H4": 0.02, "C5": 0.12, "H6": -0.01, "O7": -1.02, "H8": 0.55}, "work_function_eV": {"clean": 5.21, "with_it": 4.45}, "d_band_centre_of_the_bonded_atoms_when_clean_eV": -1.39, "moment_of_the_cell_μB": {"clean": 106.89, "with_it": 106.07}, "largest_move_of_a_slab_atom_Å": 0.1, "wavenumbers_cm-1": "88 113 150 189 245 264 361 450 541 748 953 984 1005 1112 1226 1319 1343 1413 1428 2459 2908 2985 3008 3526", "poses_and_their_eV_above_it_on_the_structures_mesh": [["C to 2 Co; H to 1 Co; O to 1 Co", 0.0], ["C to 2 Co; O to 1 Co", 0.01], ["C to 2 Co; O to 1 Co", 0.06], ["C to 1 Co; O to 1 Co", 0.08]], "structure_Å": "C1 0.00 0.00 2.93; H2 -0.46 0.29 3.89; H3 1.08 0.18 2.98; H4 -0.15 -1.08 2.78; C5 -0.65 0.78 1.79; H6 -1.76 0.53 1.86; O7 -0.67 2.22 2.11; H8 0.24 2.48 2.37; Co(s) -2.00 0.52 0.04; Co(s) 0.44 0.52 0.09; Co(s) -0.77 2.73 0.06"}, "run_times": ["a search for a fragment's poses with the learned potential PET-MAD (72 atoms): 573 s on 16 vCPUs (AMD EPYC).", "relaxations with a learned potential, and not DFT (72 atoms): 19 s on one shared H100.", "rev-vdW-DF2 relaxation of a slab, 6 runs (64 to 72 atoms): 82 to 486 s each on 16 vCPUs (AMD EPYC, Intel Xeon).", "rev-vdW-DF2 single point on a slab, with a search for lower electronic states, 4 runs (64 to 72 atoms): 138 to 448 s each on 16 vCPUs (AMD EPYC, Intel Xeon).", "r²SCAN+rVV10 single point on a slab, with a search for lower electronic states, 2 runs (64 to 72 atoms): 241 to 456 s each on 16 vCPUs (AMD EPYC).", "optB88-vdW single point on a slab, with a search for lower electronic states, 2 runs (64 to 72 atoms): 232 to 277 s each on 16 vCPUs (AMD EPYC, Intel Xeon).", "RPBE single point on a slab, with a search for lower electronic states, 2 runs (64 to 72 atoms): 124 to 222 s each on 16 vCPUs (AMD EPYC).", "rev-vdW-DF2 force constants of an adsorbate by finite differences in the DFT code, 2 runs (72 atoms): 466 to 676 s each on 16 vCPUs (AMD EPYC)."]}